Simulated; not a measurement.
{"formula": "KCrP4O12", "space_group": "C2/m", "property": "electric field gradients and quadrupole couplings", "method": {"name": "r²SCAN+U (U = 1 eV on Cr)", "program": "dft", "known_error": "In our tests on 74 crystals, none a known magnet or with a U, 83 quadrupole couplings lay typically 10% from the measured ones, but small ones can be far off, and in four salts with nearly degenerate d orbitals Fe's Mössbauer splittings were mostly 1.6 to 3 times too large."}, "notes": ["The gradients are for atoms at rest. Vzz is the tensor's principal value of largest size. A coupling is the size of eQVzz/h, for the isotope's tabulated quadrupole moment Q (Stone, IAEA, INDC(NDS)-0833, 2021). A site's number counts its element's sites in the structure's order.", "The gradients are those of the magnetic state, whose order, uneven filling of the orbitals or slight distortion can give a site a gradient or an asymmetry that the structure's symmetry forbids. Where it makes a site's atoms differ, the largest is given. An NQR line leaves out the hyperfine field of that order, which would split it.", "The remaining notes are on the crystal's structure and ground state.", "In our tests on oxides, the gap in r²SCAN with a U missed measured ones by 0.5 eV on average, and was about as often too wide as too narrow.", "r²SCAN+U can choose the wrong magnetic order, or give one to a crystal that really has none."], "caution": "Some of these results are doubtful; see the notes after them.", "values": {"sites": {"K": {"Vzz_1e21_V_per_m2": 1.13, "asymmetry": 0.89, "Vzz_axis": "along a", "isotope": "39K", "quadrupole_coupling_size_MHz": 1.65, "highest_NQR_line_MHz": 0.927}, "Cr": {"Vzz_1e21_V_per_m2": -1.63, "asymmetry": 0.88, "isotope": "53Cr", "quadrupole_coupling_size_MHz": 5.91, "highest_NQR_line_MHz": 3.31}, "P1": {"Vzz_1e21_V_per_m2": -7.95, "asymmetry": 0.47}, "P2": {"Vzz_1e21_V_per_m2": -6.18, "asymmetry": 0.49}, "O1": {"Vzz_1e21_V_per_m2": 12.9, "asymmetry": 0.59, "isotope": "17O", "quadrupole_coupling_size_MHz": 7.98, "highest_NQR_line_MHz": 2.26}, "O2": {"Vzz_1e21_V_per_m2": 14.1, "asymmetry": 0.41, "isotope": "17O", "quadrupole_coupling_size_MHz": 8.71, "highest_NQR_line_MHz": 2.53}, "O3": {"Vzz_1e21_V_per_m2": 7.41, "asymmetry": 0.23, "isotope": "17O", "quadrupole_coupling_size_MHz": 4.58, "highest_NQR_line_MHz": 1.36}, "O4": {"Vzz_1e21_V_per_m2": 13.7, "asymmetry": 0.33, "isotope": "17O", "quadrupole_coupling_size_MHz": 8.51, "highest_NQR_line_MHz": 2.5}, "O5": {"Vzz_1e21_V_per_m2": 9.81, "asymmetry": 0.46, "isotope": "17O", "quadrupole_coupling_size_MHz": 6.07, "highest_NQR_line_MHz": 1.75}, "O6": {"Vzz_1e21_V_per_m2": 9.44, "asymmetry": 0.34, "isotope": "17O", "quadrupole_coupling_size_MHz": 5.84, "highest_NQR_line_MHz": 1.72}, "O7": {"Vzz_1e21_V_per_m2": 9.57, "asymmetry": 0.36, "isotope": "17O", "quadrupole_coupling_size_MHz": 5.92, "highest_NQR_line_MHz": 1.73}}}, "structure": {"cell": {"a": 16.937, "b": 12.275, "c": 5.157, "beta": 101.34}, "sites": [["K", "4i", 0.0907, 0, 0.7425], ["Cr", "4e", 0.25, 0.25, 0], ["P", "8j", 0.0769, 0.2221, 0.1649], ["P", "8j", 0.189, 0.3798, 0.4681], ["O", "4g", 0, 0.285, 0], ["O", "4i", 0.3415, 0, 0.6109], ["O", "8j", 0.0533, 0.1229, 0.289], ["O", "8j", 0.1077, 0.3149, 0.382], ["O", "8j", 0.1372, 0.2117, 0.9868], ["O", "8j", 0.2158, 0.3751, 0.7611], ["O", "8j", 0.25, 0.3472, 0.3069]], "relaxed_in": "r²SCAN+U (U = 1 eV on Cr)", "starting_structure": "a guess, made by putting other elements into another crystal's structure, and relaxing or resizing it with learned potentials"}, "ground_state": {"method": "r²SCAN+U", "program": "dft", "energy_above_hull_meV_per_atom": 0, "magnetic_order": "ferromagnetic", "kind_of_order_is_decided_in_this_method": false}, "notes_on_the_results": {"notes": ["Where the asymmetry is near 1, Vzz's sign and axis say little.", "The remaining notes are on the crystal's structure and ground state.", "The magnetic order is undecided, since the lowest states are too close to rank with confidence.", "The gap depends on the order: in r²SCAN+U and on the same k-points, another state, with opposed spins and no net moment, has a gap that is 0.07 eV wider."]}, "run_times": {"this_property": ["r²SCAN+U single point with electric field gradients (36 atoms, 84 k-points, spin-polarised): 52 s on 16 vCPUs (Intel Xeon)."]}}